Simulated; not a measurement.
{"formula": "ScPd3Al2", "space_group": "P4/mmm", "property": "electric field gradients and quadrupole couplings", "method": {"name": "r²SCAN", "program": "our DFT code", "known_error": "In our tests on 74 crystals, 83 quadrupole couplings of various elements lay typically 10% from the measured ones, and within 25% four times in five, though small ones can be far off."}, "notes": ["The gradients are for atoms at rest. Vzz is the tensor's principal value of largest size. A coupling is the size of eQVzz/h, for the isotope's tabulated quadrupole moment Q (Stone, IAEA, INDC(NDS)-0833, 2021). A site's number counts its element's sites in the structure's order."], "caution": "Some of these results are doubtful; see the notes after them.", "structure": {"cell": {"a": 3.06, "c": 9.84}, "sites": [["Sc", "1a", 0, 0, 0], ["Pd", "1d", 0.5, 0.5, 0.5], ["Pd", "2h", 0.5, 0.5, 0.1968], ["Al", "2g", 0, 0, 0.3431]], "relaxed_in": "r²SCAN", "starting_structure": "a calculated one from the Alexandria database"}, "values": {"sites": {"Sc": {"Vzz_1e21_V_per_m2": -2.54, "asymmetry": 0.0, "isotope": "45Sc", "quadrupole_coupling_size_MHz": 13.5, "highest_NQR_line_MHz": 2.9}, "Pd1": {"Vzz_1e21_V_per_m2": -3.04, "asymmetry": 0.0, "isotope": "105Pd", "quadrupole_coupling_size_MHz": 48.6, "highest_NQR_line_MHz": 14.6}, "Pd2": {"Vzz_1e21_V_per_m2": -2.52, "asymmetry": 0.0, "isotope": "105Pd", "quadrupole_coupling_size_MHz": 40.2, "highest_NQR_line_MHz": 12.1}, "Al": {"Vzz_1e21_V_per_m2": 0.24, "asymmetry": 0.0, "Vzz_axis": "along c", "isotope": "27Al", "quadrupole_coupling_size_MHz": 0.84, "highest_NQR_line_MHz": 0.252}}}, "ground_state": {"method": "r²SCAN", "program": "our DFT code", "energy_above_hull_meV_per_atom": 50, "magnetic_order": "none"}, "notes_on_the_results": {"notes": ["By Löwdin's projections, Al's p orbital along the axis of Vzz holds 0.80 electrons, and the two across it 0.77 each on average. These counts move charge from anions to cations, so they compare only between sites with like neighbours, and to about 0.03 electron. In our tests an imbalance of under 0.2 electron followed the gradient poorly.", "The gradient at Pd1 and Pd2 is what is left of large parts that cancel. In our repeats of gradients over 0.3 × 10²¹ V/m² that passed our other checks, our DFT code's and VASP's sizes differed by over a quarter at 3 of 36 sites of Pd and 12 of 55 of Pt.", "At Sc, Pd1 and Pd2, a coarser mesh of k-points may change the gradient by up to a quarter, or by 0.04 × 10²¹ V/m² where it is small."]}, "run_times": {"this_property": ["Our DFT code, r²SCAN single point with electric field gradients (6 atoms, 4,332 k-points): 9 s on 16 vCPUs (AMD EPYC).", "Our DFT code, r²SCAN single point with electric field gradients (6 atoms, 2,048 k-points): 17 s on 4 vCPUs (AMD EPYC).", "Our DFT code, r²SCAN single point (6 atoms, 972 k-points): 14 s on 4 vCPUs (AMD EPYC).", "Together these used 4.5 vCPU-minutes."]}}